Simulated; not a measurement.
{"fragment": "SiI4", "formula": "SiI4", "face": "IrSi(011)", "about": "Part of a network of reactions for the thermal atomic layer deposition of IrSi on itself. The slab was cut from the crystal at rev-vdW-DF2's lattice (a = 5.556, b = 3.295, c = 6.265 Å), and is 7.4 Å thick, with its lowest 50% of atoms held and Si outermost. In rev-vdW-DF2 it had the lowest surface energy, by only 1 to 3%, of 38 endings of 9 low-index faces that aren't polar, each in its smallest cell, at chemical potentials midway between those of the film's equilibria with its two neighbouring solids. In rev-vdW-DF2's tests of this slab with Cl, CO and an adatom, a finer k-mesh than the energies' moved an energy of adsorption by up to 0.03 eV (1.6%), and more held layers by 0.07 eV (4.1%), where the percentages are of those energies' mean size.", "method": "Plane-wave PAW DFT. rev-vdW-DF2 made the structures and vibrations, from starts that learned potentials proposed, and r²SCAN+rVV10, optB88-vdW and RPBE are single points on those structures. optB88-vdW is close kin to rev-vdW-DF2, so their agreement shows little, and RPBE has no dispersion, so it binds large fragments too weakly. A star marks what is adsorbed. Each fragment is alone in its cell on a clean face, where a film that grows is crowded and rough. Energies are electronic, with no zero-point energy unless they say so. The slab is Ir48Si48, with its lowest 48 atoms held, in a cell of 1.57 nm² by 27.5 Å, with a dipole correction. Its k-mesh is 2×2 shifted for structures and 2×2 shifted for energies, which are extrapolated from a Gaussian smearing of 0.2 eV. Each energy had a search for lower electronic states. rev-vdW-DF2's also tested for a magnet, and the other methods have spin only where it found one. Free molecules and solids were relaxed in rev-vdW-DF2 too, in cells and meshes of their own, and each method has one cutoff for them and the slab. Atoms count as bonded within 1.22 times the sum of their covalent radii plus 0.1 Å, and hollows of different stacking aren't told apart. Wavenumbers are with the slab held still, so by the reduced mass the stretch of a bond to one of its atoms is too low, by up to about half where that atom is much the lighter.", "search": "The learned potential PET-MAD relaxed 64 starts, which were made by bringing the free molecule down onto the face, so a form that lies behind a barrier isn't among them. It then tried 32 changes to the lowest. Another learned potential relaxed 96 more starts. DFT relaxed 5 of the proposed structures.", "known_errors": ["Against 9 binding energies of H, O and small molecules on Ru, Rh and Ir, derived from measurements, the mean absolute error was 0.33 eV (29% of the mean size) in rev-vdW-DF2, 0.49 (43%) in r²SCAN+rVV10, 0.33 (29%) in optB88-vdW and 0.29 (25%) in RPBE. In rev-vdW-DF2, all of them were too strong. RPBE's error is mostly that of NH₃ and two alkanes, which it binds too weakly or not at all. In rev-vdW-DF2, 7 differences between them of over 0.2 eV (0.61 on average) were 25% off, and 100% had the right sign. So rev-vdW-DF2 missed our pass mark (0.2 eV and 25%, with differences under 50% off and 85% right in sign). Trends between faces are barely tested. No measured case had a halogen, a precursor or a large ligand, or was on Mo or a compound.", "A random 75 early fragments were searched again, about three times as hard and from another seed. In rev-vdW-DF2 that found a state over 0.1 eV lower (3% of a mean formation energy) in 6 of them, by at most 0.8 eV. The larger ones among them had had about 50 to 65 starts on PET-MAD, where later ones have 112."], "first_starts_that_became_something_else_on_PET-MAD": {"SiI3* + I*": 17}, "outcome": "No minimum was found in which it stays whole. In rev-vdW-DF2 the lowest of its starts relaxed to SiI2* + 2 I*.", "run_times": ["a search for a fragment's poses with the learned potential PET-MAD (101 atoms): 303 s on 16 vCPUs (AMD EPYC).", "relaxations with a learned potential, and not DFT (101 atoms): 8 s on one shared H100.", "rev-vdW-DF2 relaxation of a slab, 6 runs (96 to 101 atoms): 55 to 576 s each on 16 vCPUs (AMD EPYC).", "rev-vdW-DF2 single point on a slab, with a search for lower electronic states, 2 runs (96 atoms): 26 to 261 s each on 16 vCPUs (AMD EPYC).", "r²SCAN+rVV10 single point on a slab, with a search for lower electronic states (96 atoms): 161 s on 16 vCPUs (AMD EPYC).", "optB88-vdW single point on a slab, with a search for lower electronic states (96 atoms): 31 s on 16 vCPUs (AMD EPYC).", "RPBE single point on a slab, with a search for lower electronic states (96 atoms): 26 s on 16 vCPUs (AMD EPYC)."]}